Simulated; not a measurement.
{"formula": "CuAl5Te8", "space_group": "C2", "property": "spin–orbit splittings at the band edges", "method": {"name": "r²SCAN with spin–orbit coupling", "program": "dft", "known_error": "In our tests on 11 semiconductors with no atom heavier than tellurium, r²SCAN's split-off energies were typically 5% under the measured ones (in Carrier and Wei, arXiv:cond-mat/0403409), while its gaps are usually too narrow, and its spin splittings have had only one test against measurement (Sakano et al., arXiv:1205.3005)."}, "notes": ["The bands, and so the gap, were made self-consistent with spin–orbit coupling, with no atom moved.", "Coordinates of k are in the reciprocal axes of the conventional cell.", "The remaining notes are on the crystal's structure and ground state.", "r²SCAN+rVV10 puts Cu's and Ag's filled d levels too high, so such a compound's gap is typically 0.6 to 1.1 eV too narrow, and can close.", "With spin–orbit coupling a gap in r²SCAN+rVV10 is usually too narrow, so it needn't be nearer the real one than the gap without."], "structure": {"cell": {"a": 8.445, "b": 11.824, "c": 8.45, "beta": 89.91}, "sites": [["Cu", "2a", 0, 0, 0], ["Al", "2a", 0, 0.488, 0], ["Al", "2b", 0, 0.0107, 0.5], ["Al", "2b", 0, 0.499, 0.5], ["Al", "4c", 0.237, 0.2493, 0.7545], ["Te", "4c", 0.009, 0.6318, 0.7524], ["Te", "4c", 0.0194, 0.1299, 0.2441], ["Te", "4c", 0.243, 0.8686, 0.9879], ["Te", "4c", 0.2466, 0.8678, 0.5146]], "relaxed_in": "r²SCAN+rVV10", "starting_structure": "a guess, made by putting other elements into another crystal's structure, and relaxing or resizing it with learned potentials"}, "values": {"r²SCAN_gap_without_the_coupling_eV": 1.2, "r²SCAN_gap_with_the_coupling_eV": 1.08, "valence_top_at": "Γ", "conduction_bottom_at": "zone-boundary point k = (0, 1, 0)", "valence_split_off_energy_eV": 0.41, "valence_spin_splitting_meV": 0, "valence_spin_splitting_coefficient_α_eV_Å": 0.1, "conduction_spin_splitting_meV": 0, "conduction_spin_splitting_coefficient_α_eV_Å": 0.24}, "ground_state": {"method": "r²SCAN+rVV10", "program": "dft", "energy_above_hull_meV_per_atom": 0, "magnetic_order": "none"}, "notes_on_the_results": {"notes": ["Without the coupling, the valence edge at Γ has three levels within 110 meV. With it, the second pair of levels there lies 56 meV lower than the first, and the third 446 meV lower. That fits one threefold level which the crystal field has split, with a split-off energy of 411 meV, though the levels' orbitals weren't examined.", "Without the coupling, the conduction edge isn't a threefold level that lies clear of the other bands, so it gets no split-off energy.", "Spins at the valence edge: the band's two branches lie within 1 meV of each other. Near Γ they part by 2αk, with a linear coefficient α of 0.10 eV Å along [2 0 1] and next to nothing across it. The spins keep mostly to one axis, roughly along [0 0 1]. Their component along it makes up 100% of their squared length, with each direction of k weighted by its splitting squared. Rashba's pattern makes up 37% of the spins' squared length, with the same weights.", "Spins at the conduction edge: the band's two branches lie within 1 meV of each other. Near the zone-boundary point k = (0, 1, 0) they part by 2αk, with a linear coefficient α of 0.24 eV Å roughly along [0 0 1], 0.15 roughly along [1 0 0], and next to nothing at right angles to both. The spins circle round the point at right angles to k, in Rashba's pattern. Their component along any one axis makes up at most 71% of their squared length, with each direction of k weighted by its splitting squared. Rashba's pattern makes up 92% of the spins' squared length, with the same weights."]}, "run_times": {"this_property": ["r²SCAN single point (14 atoms, 24 k-points): 17 s on 4 vCPUs (AMD EPYC).", "r²SCAN single point (14 atoms, 5×5×5 k-mesh): 15 s on 16 vCPUs (AMD EPYC).", "r²SCAN single point with band energies (14 atoms, 24 k-points, bands at 44 k-points): 14 s on 16 vCPUs (AMD EPYC).", "r²SCAN single point with band energies (14 atoms, 24 k-points, bands at 24 k-points): 32 s on 4 vCPUs (AMD EPYC).", "r²SCAN+SOC single point with band energies (14 atoms, 24 k-points, with a search for the band edges over many further k-points): 95 s on 16 vCPUs (AMD EPYC).", "Together these used 36 vCPU-minutes."]}}